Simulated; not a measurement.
{"formula": "Rb4La3USe8", "space_group": "R-3m", "property": "refractive index and optical absorption", "method": {"name": "r²SCAN+rVV10 by independent particles, moved to HSE06's gap, without excitons, local fields, phonons or spin–orbit coupling", "program": "dft", "known_error": "We have no test on magnets, and in our tests on 54 other crystals with direct gaps over 1.2 eV, it missed the refractive index measured below the gap by 3% on average."}, "notes": ["Spin–orbit coupling, which is left out, splits a partly filled f shell, and may change the gap and this spectrum markedly.", "The onsets share the error of HSE06's gap. We have no test on such magnets, and in our tests on four magnetic dioxides of actinides HSE06 missed the measured gap by 0.3 eV on average.", "The remaining notes are on the crystal's structure and ground state.", "A partly filled 5f shell has several states in r²SCAN, and a calculation can end in one that is up to 0.1 eV per atom above the lowest, with another gap and another ranking of the magnetic orders.", "The ground state's moments on uranium are the spins alone, without the orbital moments that spin–orbit coupling brings. The real moments on uranium, and their order, may be quite different, or they may vanish.", "r²SCAN puts the filled 5f levels of uranium too high and the empty ones too low, so the real gap may be much wider than r²SCAN's.", "r²SCAN+rVV10 can choose the wrong magnetic order, or give one to a crystal that really has none."], "caution": "Some of these results are doubtful; see the notes after them.", "values": {"refractive_index_at_long_wavelengths": 2.26, "electronic_permittivity": 5.09, "refractive_index_at_589_nm": 2.16, "refractive_index_at_589_nm_by_polarisation": {"across c": 2.16, "along c": 2.15}, "birefringence_at_long_wavelengths": 0.176, "birefringence_at_589_nm": 0.031, "abbe_number": null, "onset_of_direct_absorption_at_1_per_μm_eV": 1.33, "onset_above_band_gap_eV": 0.02, "onset_of_direct_absorption_at_10_per_μm_eV": 3.87, "direct_absorption_at_589_nm_per_μm": 2.6, "efficiency_of_an_ideal_solar_cell_0.5_μm_thick_by_direct_absorption_percent": 29.0}, "structure": {"cell": {"a": 8.822, "c": 23.681}, "sites": [["Rb", "3a", 0, 0, 0], ["Rb", "9e", 0.5, 0, 0], ["La", "9d", 0.5, 0, 0.5], ["U", "3b", 0, 0, 0.5], ["Se", "6c", 0, 0, 0.2353], ["Se", "18h", 0.1642, 0.8358, 0.568]], "relaxed_in": "r²SCAN+rVV10", "starting_structure": "a calculated one from the Alexandria database"}, "ground_state": {"method": "r²SCAN+rVV10", "program": "dft", "energy_above_hull_meV_per_atom": 1, "magnetic_order": "antiferromagnetic", "kind_of_order_is_decided_in_this_method": false}, "notes_on_the_results": {"notes": ["Every transition is moved up by 0.86 eV, which makes the least direct gap 1.31 eV, as in HSE06. That is also its band gap. The calculated cell, of 32 atoms, is nearly 8 copies of a smaller one, whose bands it folds together, so the least direct gap here may be an indirect gap of that smaller cell.", "The transition across r²SCAN+rVV10's least direct gap is weak: its Kane energy 2|p|²/m is 0.07 eV, as a mean over polarisations (0.09 across c and 0.02 along c). Several states lie at each end, and the Kane energy is summed over those at one end. The first transition at that point whose mean Kane energy is 1 eV or more lies 2.46 eV higher.", "The polarisations' onsets lie close together: their spread, from where one reaches 1 per μm to where all do, is 0.05 eV.", "Up to 8 eV, the mean ε₂, smoothed by 0.1 eV, has peaks of 1.2 at 1.6 eV, 5.4 at 4.4 eV, 6.4 at 5.1 eV and 7.3 at 7.2 eV.", "Light of 589 nm lies above the direct gap, so the index there is the real part of a complex one, which we haven't tested and which can change fast with the wavelength. The mean index rises by 0.0847 from 656 to 486 nm, for an Abbe number of 13.7, which doesn't count, since the crystal absorbs at or near those wavelengths.", "Sunlight (AM1.5G) offers 35.6 mA/cm² above the band gap of 1.31 eV, of which a film 500 nm thick on a mirror, with no reflection at its front, absorbs 31.1. With only the radiative loss of a perfect absorber with that gap, a film's efficiency would be 29.0%. That is as uncertain as the absorption near the edge.", "The shift exceeds the gap that it corrects, so the strength of the absorption near the edge is uncertain. Where that absorption is strong, the index is uncertain too, even at long wavelengths. In a magnet one shift for all transitions is crude, and those within an ion's own shell, which colour many such crystals, are missing. With uranium, spin–orbit coupling could lower the edge by anything from almost nothing to about 1.2 eV, and no value from this spectrum is corrected for that. If p, d or f levels of uranium form a band edge, spin–orbit coupling mixes them, which can brighten a weak or forbidden transition, though not one that parity forbids. r²SCAN+rVV10 misplaces the f levels of La and uranium, so the transitions from or to them are unreliable.", "The order of its spins splits polarisations that the given structure makes alike, so the spread of the onsets is unsure, and the birefringence may owe something to that order.", "The remaining notes are on the crystal's structure and ground state.", "The magnetic order is undecided, since the orders that were compared may have ended in different structures or states.", "The ground state's band edges weren't searched for again with spin–orbit coupling, so its gap with that may be too wide."]}, "run_times": {"this_property": ["HSE06 single point with band energies, 2 runs (32 atoms, 4 k-points, bands at 3 k-points, spin-polarised): 20 to 27 min each on 32 vCPUs (Intel Xeon).", "PBEsol+U single point, 2 runs (32 atoms, 3 k-points, spin-polarised): 40 s to 3.2 min each on 4 vCPUs (Intel Xeon).", "PBEsol+U single point (32 atoms, 3 k-points, spin-polarised): 3.9 min on 16 vCPUs (AMD EPYC).", "PBEsol+U search for the lowest filling of the orbitals (32 atoms, 3 k-points, spin-polarised, light settings): 16 min on 4 vCPUs (Intel Xeon).", "r²SCAN+rVV10 single point with independent-particle optics (32 atoms, 64 k-points, 278 empty bands, k·p interpolation between the k-points, spin-polarised): 2.5 h on 32 vCPUs (Intel Xeon).", "r²SCAN+rVV10 single point with independent-particle optics (32 atoms, 64 k-points, 1 k-point for the optics, 138 empty bands, spin-polarised): 27 min on 16 vCPUs (Intel Xeon).", "Together these used 115 vCPU-hours."]}}